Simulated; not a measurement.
{"material": "amorphous SiO₂/largely crystalline HfO₂ with an oxide layer of W", "family": "dipole layers between amorphous silica and largely crystalline hafnia", "design": {"dopant": "W", "codopant": null, "share": 50}, "added_cations_1e14_per_cm2": {"W": 7.26}, "method": "Learned potentials made this structure. NEP89 quenched the two films, and PET-MAD relaxed them, and then, with every mass set to 25 u, melted the middle of the stack at 5000 K, held it at 3200 K for 4.5 ps, cooled it to 1400 K in 9 ps and then to 100 K, and relaxed it. r²SCAN at 500 eV (PAW, Γ point, dipole correction) then relaxed it for up to 12 steps, towards 0.12 eV/Å. Atoms tagged 0 stayed where the potentials put them, and those tagged 2 moved as one body. The undoped stacks' and crystalline oxides' values were calculated beforehand in the DFT code, with the same PAW files. A threshold shift is the vacuum step of a blank, which is the same stack with a layer of HfO₂, less this stack's.", "check_against_measurements": "This method missed its check: for six elements, differences between mean shifts were 0.32 V off, where 0.25 was allowed and predicting no change gives 0.44. That supports a large change's direction, and not its size. The other quantities are unchecked. No measured shift was compared for W.", "limits": "There is no silicon channel, gate metal or fixed charge, and the layer was put at the interface by hand. The potentials have no explicit long-range electrostatics. PET-MAD's energies favour large dipoles more than r²SCAN's do, so it probably exaggerates differences between layers. The slab's free faces can set its gap. The melt's height is fixed by an assumed volume for each oxide, which the added thickness mostly repeats.", "note": "This is one small glass. Its step scatters from glass to glass by 0.6 to 1.2 V, depending on the layer, so only the mean of many is a prediction. A state's shares are as the DFT code divides it among the atoms, and another division would give other shares.", "zero_of_the_shifts": "The blank only adds HfO₂ to HfO₂, which should shift nothing, yet its vacuum step lies 0.26 ± 0.05 V from that of the stack with no layer, for an unknown cause. So the zero of these shifts is unsure by about that much, and those from the blank were mostly more negative than the measured ones. This layer's mean shift is negative from the blank and positive from the stack with no layer, so the calculation doesn't show which way it moves a threshold.", "threshold_shift_of_all_cells_V": {"mean": -0.239, "standard_error": 0.08, "cells": 127, "mean_from_the_stack_with_no_layer": 0.022}, "r2SCAN": {"vacuum_step_hafnia_less_silica_eV": -1.725, "slab_gap_eV": 3.155, "highest_filled_state_shares": {"O": 0.96, "Si": 0.0, "Hf": 0.03, "W": 0.01}, "lowest_empty_state_shares": {"O": 0.37, "Si": 0.0, "Hf": 0.04, "W": 0.58}, "threshold_shift_V": 0.356, "largest_force_left_eV_per_angstrom": 0.069, "dopants": {"W": {"effective_coordination_number": 4.46, "oxygen_bond_angstrom": 1.83, "share_of_its_oxygens_on_Si": 0.17, "share_of_its_oxygens_on_Hf": 0.66}}, "Si_O_Si_bridges": 44, "oxygens_on_one_Si": 8, "O_O_bonds": 0}, "structure_from_the_learned_potentials": {"cell_angstrom": [10.5, 10.5, 31.0], "elements": "O O Si O O O O Si Si O O Si O O O Si O O Si Si Si O O Si O O O Si O O Si Si O O O O O Si Si O O O Si Si O O Si O O Si O O O O O O O O O Si O Si Si O O O O Si Si O O Si Hf O O O Hf Hf O O O Hf O Hf O Hf Hf O O Hf Hf O O O O Hf O O O O Hf Hf O Hf Hf O O O O O O O O O Hf Hf Hf Hf O O O O O Hf O O Hf O O O O Hf O O O Hf Hf O O O Hf O O O O O O O O O O O W O W O O O O O O O O W W W O W W O O W O O O O", "tags": "10001011101011000110110111110011001110110101000100010101111001010000100011221212111121222222212221121212211211221112122212211111111212221122122111111111111111111111111111111111", "positions_angstrom": [[9.475, 2.606, 10.706], [0.514, 7.755, 8.196], [7.578, 5.099, 6.234], [5.448, 2.96, 7.589], [9.898, 0.138, 11.357], [6.96, 9.418, 6.017], [0.644, 8.645, 10.576], [7.971, 2.547, 11.339], [2.633, 0.56, 9.64], [1.35, 4.02, 5.65], [0.22, 7.14, 14.868], [0.034, 3.964, 6.634], [1.271, 1.416, 9.878], [4.734, 2.25, 16.803], [3.249, 5.728, 5.88], [6.077, 6.374, 8.488], [7.47, 6.648, 5.661], [9.882, 6.145, 9.977], [10.199, 1.249, 10.215], [3.808, 7.034, 6.644], [5.696, 4.559, 10.741], [9.142, 7.831, 11.924], [5.039, 7.69, 5.816], [6.273, 6.262, 14.913], [0.013, 4.507, 14.483], [8.183, 9.294, 10.062], [7.237, 1.146, 10.903], [4.384, 4.417, 13.658], [6.71, 7.757, 7.921], [0.316, 5.029, 7.826], [6.909, 10.339, 9.937], [4.188, 9.415, 11.493], [4.504, 6.445, 8.018], [2.979, 3.756, 7.721], [2.496, 3.962, 15.933], [3.215, 0.14, 11.083], [7.746, 5.797, 14.358], [4.164, 3.02, 8.546], [9.907, 6.408, 11.599], [6.464, 7.071, 16.283], [4.05, 3.232, 5.398], [1.956, 6.396, 9.679], [5.555, 2.891, 5.982], [9.567, 9.089, 10.974], [9.461, 0.794, 8.828], [3.743, 1.508, 8.954], [9.966, 0.881, 7.299], [5.571, 9.594, 10.607], [0.534, 10.145, 6.986], [2.902, 4.169, 6.13], [2.411, 9.718, 8.726], [6.032, 6.015, 10.072], [6.595, 4.036, 5.47], [9.244, 4.763, 17.801], [0.008, 2.388, 7.022], [5.476, 7.281, 13.913], [2.963, 5.119, 13.669], [0.987, 6.609, 12.056], [9.189, 5.202, 12.344], [0.559, 6.25, 8.837], [9.084, 4.483, 6.069], [4.249, 8.305, 14.281], [1.488, 8.949, 7.64], [4.538, 3.833, 9.883], [8.576, 0.774, 6.489], [6.12, 1.372, 5.807], [6.996, 5.216, 7.77], [7.029, 0.372, 6.743], [1.795, 7.482, 10.918], [2.605, 8.134, 6.754], [6.599, 0.377, 8.368], [6.583, 7.89, 6.297], [4.424, 3.948, 21.429], [2.874, 9.025, 21.824], [6.52, 5.508, 25.594], [1.602, 0.26, 23.788], [6.905, 9.276, 19.789], [2.712, 9.007, 24.07], [3.047, 5.563, 21.935], [9.378, 3.758, 23.59], [5.416, 9.027, 21.21], [0.868, 0.876, 17.39], [7.728, 7.541, 19.984], [1.591, 2.183, 20.284], [4.078, 2.01, 25.559], [1.833, 9.142, 19.998], [0.126, 0.257, 25.176], [4.132, 0.261, 23.594], [9.327, 2.01, 25.55], [2.715, 2.01, 24.079], [7.962, 5.507, 24.067], [9.325, 5.513, 25.546], [6.522, 9.003, 25.595], [2.817, 1.956, 21.994], [1.269, 2.008, 25.602], [5.377, 0.254, 25.179], [4.129, 3.757, 23.595], [8.17, 2.184, 22.011], [10.049, 6.196, 19.928], [6.848, 3.755, 23.788], [4.278, 7.151, 21.475], [5.376, 7.255, 25.173], [8.197, 2.868, 12.96], [5.376, 3.756, 25.18], [7.964, 2.007, 24.072], [5.488, 2.068, 21.728], [5.495, 5.648, 21.291], [1.599, 3.758, 23.789], [3.143, 0.542, 19.967], [1.01, 7.83, 18.694], [9.376, 7.257, 23.583], [6.848, 0.256, 23.785], [5.663, 0.676, 19.58], [5.613, 3.392, 19.58], [7.052, 2.139, 20.247], [0.124, 3.758, 25.178], [1.898, 5.994, 15.125], [2.712, 5.51, 24.073], [1.268, 5.51, 25.596], [9.38, 0.262, 23.588], [8.635, 5.358, 22.008], [4.126, 7.255, 23.589], [6.521, 2.004, 25.599], [4.394, 0.336, 21.524], [0.031, 1.876, 21.624], [1.027, 5.68, 17.044], [9.628, 0.043, 21.446], [5.358, 4.906, 14.888], [0.631, 4.046, 20.935], [8.535, 3.634, 20.088], [3.187, 3.407, 19.906], [0.124, 7.257, 25.17], [0.144, 8.777, 21.166], [1.595, 7.258, 23.778], [4.079, 9.006, 25.545], [7.962, 9.006, 24.065], [4.321, 2.046, 18.771], [8.194, 9.09, 21.972], [6.846, 7.257, 23.777], [1.27, 9.004, 25.595], [9.118, 7.266, 21.329], [9.328, 9.008, 25.54], [4.077, 5.51, 25.55], [8.328, 3.545, 15.633], [2.148, 1.092, 15.598], [0.663, 0.274, 19.585], [7.721, 9.55, 17.84], [10.031, 1.841, 16.265], [4.078, 2.804, 14.068], [3.229, 6.762, 16.794], [6.314, 0.11, 15.811], [3.28, 8.06, 11.206], [9.513, 3.68, 21.561], [5.505, 8.695, 18.148], [9.953, 8.727, 15.235], [7.691, 2.24, 18.109], [5.182, 4.607, 12.272], [2.799, 7.662, 14.403], [4.569, 8.825, 15.864], [4.403, 9.437, 13.111], [2.651, 9.587, 17.795], [9.275, 7.438, 17.16], [8.201, 0.356, 20.11], [9.106, 3.014, 17.397], [10.361, 6.485, 18.126], [6.708, 9.08, 16.453], [8.106, 8.808, 15.17], [3.755, 8.203, 17.664], [8.834, 4.31, 14.031], [0.198, 9.613, 16.612], [2.426, 1.986, 17.972], [3.302, 2.441, 15.708], [10.463, 2.453, 18.59], [10.4, 9.683, 13.905], [7.071, 3.726, 10.729], [3.54, 7.721, 19.501]]}, "structure_after_r2SCAN": {"cell_angstrom": [10.5, 10.5, 31.0], "elements": "O O Si O O O O Si Si O O Si O O O Si O O Si Si Si O O Si O O O Si O O Si Si O O O O O Si Si O O O Si Si O O Si O O Si O O O O O O O O O Si O Si Si O O O O Si Si O O Si Hf O O O Hf Hf O O O Hf O Hf O Hf Hf O O Hf Hf O O O O Hf O O O O Hf Hf O Hf Hf O O O O O O O O O Hf Hf Hf Hf O O O O O Hf O O Hf O O O O Hf O O O Hf Hf O O O Hf O O O O O O O O O O O W O W O O O O O O O O W W W O W W O O W O O O O", "tags": "10001011101011000110110111110011001110110101000100010101111001010000100011221212111121222222212221121212211211221112122212211111111212221122122111111111111111111111111111111111", "positions_angstrom": [[9.494, 2.596, 10.676], [0.514, 7.755, 8.196], [7.578, 5.099, 6.234], [5.448, 2.96, 7.589], [9.896, 0.129, 11.35], [6.96, 9.418, 6.017], [0.655, 8.636, 10.578], [7.972, 2.524, 11.252], [2.644, 0.554, 9.639], [1.35, 4.02, 5.65], [0.228, 7.056, 14.695], [0.034, 3.964, 6.634], [1.281, 1.4, 9.886], [4.763, 2.122, 16.625], [3.249, 5.728, 5.88], [6.077, 6.374, 8.488], [7.47, 6.648, 5.661], [9.875, 6.151, 9.957], [10.211, 1.233, 10.208], [3.808, 7.034, 6.644], [5.74, 4.54, 10.69], [9.155, 7.822, 11.918], [5.039, 7.69, 5.816], [6.274, 6.169, 14.818], [0.043, 4.39, 14.338], [8.204, 9.272, 10.04], [7.244, 1.114, 10.874], [4.424, 4.321, 13.567], [6.71, 7.757, 7.921], [0.316, 5.029, 7.826], [6.923, 10.31, 9.912], [4.211, 9.392, 11.442], [4.504, 6.445, 8.018], [2.979, 3.756, 7.721], [2.535, 3.861, 15.78], [3.238, 0.126, 11.074], [7.746, 5.706, 14.277], [4.164, 3.02, 8.546], [9.909, 6.402, 11.572], [6.465, 6.989, 16.178], [4.05, 3.232, 5.398], [1.958, 6.389, 9.666], [5.555, 2.891, 5.982], [9.58, 9.08, 10.964], [9.461, 0.794, 8.828], [3.743, 1.508, 8.954], [9.966, 0.881, 7.299], [5.583, 9.56, 10.55], [0.534, 10.145, 6.986], [2.902, 4.169, 6.13], [2.411, 9.718, 8.726], [6.046, 6.019, 10.071], [6.595, 4.036, 5.47], [9.285, 4.655, 17.644], [0.008, 2.388, 7.022], [5.501, 7.186, 13.798], [2.999, 5.014, 13.504], [0.992, 6.578, 12.031], [9.179, 5.176, 12.27], [0.559, 6.25, 8.837], [9.084, 4.483, 6.069], [4.273, 8.212, 14.148], [1.488, 8.949, 7.64], [4.536, 3.843, 9.875], [8.576, 0.774, 6.489], [6.12, 1.372, 5.807], [6.996, 5.216, 7.77], [7.029, 0.372, 6.743], [1.805, 7.468, 10.906], [2.605, 8.134, 6.754], [6.599, 0.377, 8.368], [6.583, 7.89, 6.297], [4.429, 3.837, 21.222], [2.891, 8.922, 21.63], [6.545, 5.396, 25.388], [1.626, 0.148, 23.582], [6.915, 9.174, 19.579], [2.737, 8.895, 23.864], [3.064, 5.455, 21.725], [9.403, 3.646, 23.384], [5.437, 8.916, 21.022], [0.878, 0.766, 17.18], [7.742, 7.444, 19.776], [1.6, 2.074, 20.068], [4.103, 1.898, 25.353], [1.844, 9.029, 19.809], [0.15, 0.145, 24.97], [4.156, 0.149, 23.388], [9.351, 1.898, 25.344], [2.74, 1.898, 23.873], [7.987, 5.395, 23.861], [9.35, 5.401, 25.34], [6.546, 8.891, 25.389], [2.831, 1.844, 21.789], [1.294, 1.896, 25.396], [5.401, 0.142, 24.973], [4.153, 3.645, 23.389], [8.186, 2.084, 21.803], [10.079, 6.097, 19.743], [6.872, 3.643, 23.582], [4.306, 7.037, 21.275], [5.4, 7.143, 24.967], [8.156, 2.826, 12.873], [5.401, 3.644, 24.974], [7.989, 1.895, 23.866], [5.497, 1.952, 21.539], [5.513, 5.537, 21.096], [1.623, 3.646, 23.583], [3.158, 0.43, 19.759], [1.049, 7.713, 18.499], [9.4, 7.145, 23.377], [6.873, 0.144, 23.579], [5.676, 0.571, 19.39], [5.611, 3.284, 19.402], [7.062, 2.03, 20.041], [0.148, 3.646, 24.972], [1.911, 5.904, 14.927], [2.737, 5.398, 23.867], [1.292, 5.398, 25.39], [9.404, 0.15, 23.382], [8.645, 5.246, 21.803], [4.151, 7.143, 23.383], [6.546, 1.892, 25.393], [4.409, 0.224, 21.322], [0.042, 1.769, 21.419], [1.052, 5.579, 16.841], [9.646, -0.068, 21.24], [5.338, 4.828, 14.835], [0.63, 3.934, 20.719], [8.548, 3.528, 19.874], [3.185, 3.295, 19.701], [0.148, 7.145, 24.964], [0.161, 8.663, 20.962], [1.62, 7.146, 23.572], [4.103, 8.894, 25.339], [7.987, 8.894, 23.859], [4.333, 1.936, 18.574], [8.225, 8.986, 21.774], [6.871, 7.145, 23.571], [1.295, 8.892, 25.389], [9.13, 7.156, 21.115], [9.352, 8.896, 25.334], [4.101, 5.398, 25.344], [8.326, 3.464, 15.512], [2.142, 0.984, 15.398], [0.685, 0.158, 19.392], [7.756, 9.475, 17.648], [10.007, 1.718, 16.102], [4.117, 2.704, 13.933], [3.234, 6.675, 16.596], [6.336, 0.024, 15.616], [3.293, 8.045, 11.171], [9.516, 3.566, 21.351], [5.51, 8.644, 17.982], [9.952, 8.64, 15.052], [7.681, 2.136, 17.932], [5.305, 4.535, 12.243], [2.819, 7.573, 14.223], [4.592, 8.734, 15.719], [4.46, 9.394, 13.048], [2.656, 9.481, 17.575], [9.298, 7.32, 16.982], [8.212, 0.251, 19.921], [9.11, 2.91, 17.238], [10.393, 6.372, 17.932], [6.724, 8.999, 16.278], [8.102, 8.702, 14.979], [3.767, 8.102, 17.484], [8.848, 4.241, 13.92], [0.173, 9.5, 16.456], [2.444, 1.873, 17.759], [3.31, 2.324, 15.55], [10.486, 2.335, 18.41], [10.455, 9.612, 13.755], [7.103, 3.694, 10.587], [3.565, 7.612, 19.315]]}, "run_times": ["melt and quench of 2 cells with the learned potential PET-MAD, 64 runs (176 atoms): 2,266 to 5,828 s each on 4 vCPUs (AMD EPYC, Intel Xeon).", "r²SCAN relaxation, 126 runs (176 atoms): 113 to 816 s each on 16 vCPUs (AMD EPYC, Intel Xeon).", "HSE06 single point, 4 runs (176 atoms): 574 to 992 s each on 16 vCPUs (AMD EPYC, Intel Xeon).", "r²SCAN relaxation (176 atoms): 554 s on 16 vCPUs (AMD EPYC)."]}